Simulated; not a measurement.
{"formula": "BaCa2Si2", "space_group": "P2_1/m", "property": "orbital make-up of the electronic states", "method": {"name": "r²SCAN, with Löwdin's projections of the states", "program": "our DFT code", "known_error": "In our tests on 61 crystals, our DFT code and VASP agreed within 0.05 eV on a centre and 1 point on a share nine times in ten, but another choice of orbitals often changes a share by 10 to 60% of itself, and typically moves a centre by 0.1 eV, or by 0.3 for an early metal's d and 0.7 for a metal's p."}, "notes": ["Our DFT code projects the states on free atoms' orbitals, made orthogonal by Löwdin's method, and our own script averages over energy, so counts and shares are approximate.", "A shell's centre is the mean energy of the middle 80% of its filled states, over all its element's atoms, and its marks are the means around their 10% and 90% points. Its count includes its share of the bonds, so a formally empty shell has one too.", "Energies are from the Fermi level, and states are counted down to −17 eV. A shell may have gaps between its marks, so its centre is a mean and needn't be a level. Weight in a distant band can pull a mark far out, and the centre too.", "Densities of states are of both spins, and are converged to about 5%, except beside narrow peaks and in dips. Those at the Fermi level are averaged over about 0.1 eV, so beside a steep edge they take in its tail.", "The rest of the states lies in shells that aren't named, such as most elements' outer s, or in no orbital, as between the atoms. Most metals' empty p shells aren't projected on, so their neighbours' counts and shares take in part of that weight.", "The empty d shells of Ba and Ca are projected on for the shares, and not for the counts.", "The d shells of Ba and Ca are wide enough to take in part of the neighbours' states, so their weight at the Fermi level can be too high.", "These states are calculated without spin–orbit coupling, which would split Ba 5p."], "values": {"filled_shells": {"Ba 5p": {"electrons_per_atom": 6.0, "centre_eV": -13.82, "lower_mark_eV": -13.9, "upper_mark_eV": -13.7}, "Si 3p": {"electrons_per_atom": 4.0, "centre_eV": -1.33, "lower_mark_eV": -3.5, "upper_mark_eV": -0.4}}, "states_at_the_fermi_level_per_eV_per_atom": 0.27, "mean_states_per_eV_per_atom_in_ranges_from_the_fermi_level": {"−1.5 to 0 eV": 0.83, "−0.3 to 0 eV": 0.49, "0 to 0.3 eV": 0.14, "0 to 1.5 eV": 0.4}, "shares_at_the_fermi_level_percent": {"Si 3p": 59, "Ca 3d": 24, "Ba 5d": 12, "the rest": 5}, "states_at_the_fermi_level_per_eV_per_atom_of_its_element": {"Ba 5d": 0.16, "Ca 3d": 0.16, "Si 3p": 0.39}}, "structure": {"cell": {"a": 5.346, "b": 4.579, "c": 12.398, "beta": 96.43}, "sites": [["Ba", "2e", 0.1802, 0.25, 0.2446], ["Ca", "2e", 0.3455, 0.25, 0.8844], ["Ca", "2e", 0.7514, 0.25, 0.5061], ["Si", "2e", 0.2872, 0.25, 0.6442], ["Si", "2e", 0.8769, 0.25, 0.9865]], "relaxed_in": "r²SCAN", "starting_structure": "a calculated one from the Alexandria database"}, "ground_state": {"method": "r²SCAN", "program": "our DFT code", "energy_above_hull_meV_per_atom": 99, "magnetic_order": "none"}, "notes_on_the_results": {"notes": ["Within 1.5 eV of the Fermi level the density of states, per eV and atom and averaged over about 0.1 eV, is highest (1.48) at −0.75 eV. It stays above half of that from −1.13 to −0.48 eV. Within 1.5 eV of the Fermi level it is lowest (0.058) at +0.55 eV."]}, "run_times": {"this_property": ["Our DFT code, r²SCAN single point with density of states, 2 runs (10 atoms, 168 k-points, 1,092-point k-mesh for the density of states): 52 to 58 s each on 16 vCPUs (Intel Xeon).", "Of these, the runs added for the analysis of the shells (methods run: r²SCAN) used 15 vCPU-minutes.", "Of these, the runs added for the analysis of the Fermi level (methods run: r²SCAN) used 14 vCPU-minutes.", "A calculation may also rest on runs that weren't added for it."]}}